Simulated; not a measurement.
{"formula": "GdAl2", "space_group": "Fd-3m", "property": "the elastic constants, and the bulk, shear and Young's moduli", "method": {"name": "small strains, starting from the crystal as relaxed in PBEsol", "program": "our DFT code", "run_in": "PBEsol", "as_run": ["Our DFT code strained the relaxed crystal, in PBEsol."], "in_general": "The cell is strained slightly along each independent direction, its atoms are relaxed, and the elastic constants are read from the stresses, in the ground state's own method and magnetic order. The moduli are Hill's means for a dense polycrystal at 0 K. They say how a perfect crystal gives at first, and nothing of when it yields or breaks. Our DFT code, VASP or ABINIT gives the forces and stresses, and our own scripts fit the constants to them. Outside our DFT code they also relax the atoms, and they correct VASP's stress for its cutoff."}, "notes": ["Our DFT code strained the relaxed crystal, in PBEsol."], "values": {"bulk_modulus_in_GPa": 81, "shear_modulus_in_GPa": 65, "Young's_modulus_in_GPa": 154}, "structure": {"origin_choice": 2, "cell": {"a": 7.831}, "sites": [["Gd", "8a", 0.125, 0.125, 0.125], ["Al", "16d", 0.5, 0.5, 0.5]], "relaxed_in": "PBEsol", "starting_structure": "a calculated one from the Materials Project"}, "notes_on_the_results": {"notes": ["Elastic constants in GPa (atoms relaxed under strains of about 2%): C₁₁ = 173, C₁₂ = 34.9, C₄₄ = 62.4.", "A polycrystal, by Hill's mean: bulk modulus 80.9 GPa, shear modulus 65.0 GPa, Young's modulus 154 GPa, Poisson's ratio 0.18."]}, "run_times": {"this_calculation": ["Our DFT code, PBEsol relaxation in a fixed cell for the elastic constants, 3 runs (6 atoms, 12×12×12 k-mesh, spin-polarised): from 8 s (1 step) to 30 s (3 steps) on 16 vCPUs, summing to 64 s."]}}